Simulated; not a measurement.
{"material": "amorphous Sc₂Ti₂O₇ on monolayer MoS₂", "family": "amorphous insulators on monolayer channels", "design": {"channel": "MoS2", "host": "Ti", "guest": "Sc", "share": 0.5, "nitrogen": 0}, "what": "one periodic stack of amorphous Sc₂Ti₂O₇ and monolayer MoS₂, with two interfaces", "formula": "Mo12Sc22Ti22H8O81S24", "method": "A stack is periodic, with one perfect trigonal prismatic sheet of 12 formula units between the two faces of a film of the insulator. The film was melted and quenched alone by the learned potential PET-MAD, with every mass set to 25 u, and four hydrogens on each face, which extra anions balance (two H₂O in an oxide). Restraints kept it within 21 Å, the anions apart, and each hydrogen on an anion near its face. That potential, with D3's dispersion, laid the sheet on the film and set the stack's height. Then r²SCAN+rVV10 relaxed its atoms for up to about eight steps at Γ, and r²SCAN at one other k-point lined up the sheet and the film's middle by the potentials at their atoms. The insulator's edges are medians over 6 cells of the glass alone, which PET-MAD quenched and r²SCAN relaxed. They are from PBE0 with 1/ε∞ of exact exchange, in one snapshot of PET-MAD's zero-point and 300 K vibrations. The sheet is cut from the 2H crystal, as r²SCAN+rVV10 relaxes that. Its edges are the free sheet's in HSE06, each moved as spin–orbit coupling moves r²SCAN's. The code is our DFT code, but for the crystal, the spin–orbit shifts and the glass's ε∞, which are VASP's.", "check_against_measurements": {"summary": "This method failed its check, against 20 barriers for holes by photoemission on MoS₂ and WS₂ of one or more layers. A change of insulator was 1.31 eV off (root mean square), where 0.5 was allowed and predicting no change gives 1.28. The values were 1.0 eV off, and the worst, one each of TiO₂ and ZnO, 2.5 eV. Three changes of channel on silica were 0.95 eV off, against 0.57. Six conduction edges by internal photoemission were from 0.4 eV too low to 1.4 eV too high. These figures are from before hydrogen was tethered to the anions in the melt. The channel's gap, which the barrier for electrons subtracts, is unchecked, as are the density, the permittivity and the bonds.", "properties": {}}, "caveats": ["The barriers rest on the dipoles of the film's faces, which the potential and the assumed amount of hydrogen set, and the standard errors leave that out. The potential feels no long-range field, and nothing keeps a film unpolarised. So a stack's barriers are for the film's middle, between faces whose own can differ by 2 eV. An insulator that is grown on a sheet may meet it quite differently, and its screening of the sheet's gap isn't included.", "A stack has a gap if r²SCAN gives it over 0.3 eV at its one k-point. The others are averaged in, and the mean is unsound if they are the majority.", "By our own rule, a cell is partly crystallised if its cations' strongest Bragg peak is over half a perfect crystal's. Glassy ones have 0.15 to 0.4 of it, and some lie between.", "The hybrid's gaps of these glasses can miss those of real films by about 2 eV either way. Silica's is 9.9 eV against a measured 8.9 (Afanas'ev and Stesmans, 2000).", "The quick quench leaves defects in some films, such as molecules of water, or silicon with under four anions."], "against_photoemission": "This very pair wasn't compared. In the check's TiO₂ on monolayer MoS₂, the barrier for holes is within 0.1 eV of one group's measured value. In the check's TiO₂ on multilayer MoS₂, the barrier for holes is 2.49 eV above one group's measured value. Those two groups' measurements conflict by about 2.5 eV, once the calculated change with thickness is allowed for. This design may miss by another amount.", "this_stack": {"electron_barrier_ev": 1.534, "hole_barrier_ev": 1.463, "r2scan_gap_at_one_k_point_ev": 2.101}, "mean_of_all_stacks": {"electron_barrier_ev": 1.314, "hole_barrier_ev": 1.682, "percent_with_a_gap": 100.0}, "partly_crystallised": false, "strongest_bragg_peak_of_the_cations": 0.25, "closest_pair_across_without_hydrogen": {"atoms": "S–O", "angstrom": 2.89}, "hydrogens_on_no_anion": 0, "oxygens_with_two_or_more_hydrogens": 1, "quench_ps": 14.7, "structure_from_learned_potential": {"lattice_angstrom": [[11.0, 0.0, 0.0], [-5.5, 9.526, 0.0], [0.0, 0.0, 23.703]], "sites_fractional": [["Mo", 0.1609, 0.6699, 0.0671], ["S", 0.8268, 0.3362, 0.0014], ["S", 0.8276, 0.3382, 0.1327], ["Mo", 0.3275, 0.0026, 0.0664], ["S", 0.9949, 0.6697, 0.001], ["S", 0.994, 0.6704, 0.132], ["Mo", 0.1614, 0.1695, 0.0662], ["S", 0.8252, 0.8374, 0.0016], ["S", 0.8276, 0.8359, 0.1323], ["Mo", 0.3265, 0.5024, 0.0671], ["S", 0.9927, 0.1692, 0.0017], ["S", 0.9952, 0.1707, 0.1324], ["Mo", 0.4933, 0.8365, 0.0683], ["S", 0.1594, 0.5032, 0.0018], ["S", 0.1607, 0.5035, 0.133], ["Mo", 0.4949, 0.3369, 0.0653], ["S", 0.1611, 0.0029, 0.0004], ["S", 0.1607, 0.0031, 0.1318], ["Mo", 0.6596, 0.6688, 0.0669], ["S", 0.327, 0.3368, 0.0004], ["S", 0.3297, 0.336, 0.1309], ["Mo", 0.8263, 0.0034, 0.0678], ["S", 0.4926, 0.6703, 0.0026], ["S", 0.4936, 0.6687, 0.1332], ["Mo", 0.661, 0.1706, 0.0675], ["S", 0.3282, 0.8355, 0.0015], ["S", 0.3262, 0.8368, 0.133], ["Mo", 0.8275, 0.5033, 0.0665], ["S", 0.4951, 0.1691, 0.0007], ["S", 0.4936, 0.1716, 0.1313], ["Mo", 0.9945, 0.8365, 0.0661], ["S", 0.6619, 0.5046, 0.0006], ["S", 0.6602, 0.5023, 0.1318], ["Mo", 0.9934, 0.3371, 0.0672], ["S", 0.6596, 0.0032, 0.0034], ["S", 0.6605, 0.0042, 0.1337], ["Sc", 0.9691, 0.3376, 0.3859], ["O", 0.7744, 0.9669, 0.6875], ["Ti", 0.2235, 0.7313, 0.6829], ["Sc", 0.5786, 0.8026, 0.7266], ["Sc", 0.7915, 0.6415, 0.6889], ["O", 0.1005, 0.3254, 0.5382], ["O", 0.3713, 0.5011, 0.6306], ["O", 0.9456, 0.7343, 0.4374], ["O", 0.3792, 0.7436, 0.3564], ["O", 0.0967, 0.0962, 0.746], ["O", 0.8756, 0.7471, 0.335], ["O", 0.8492, 0.2732, 0.6527], ["Ti", 0.4539, 0.9278, 0.4333], ["O", 0.8054, 0.5217, 0.5301], ["O", 0.8762, 0.1757, 0.7476], ["O", 0.3972, 0.8103, 0.7117], ["O", 0.9441, 0.6172, 0.8364], ["Ti", 0.145, 0.8681, 0.4209], ["Ti", 0.8955, 0.9866, 0.7538], ["O", 0.3616, 0.318, 0.7201], ["O", 0.15, 0.4644, 0.3331], ["Sc", 0.2459, 0.7491, 0.5381], ["O", 0.666, 0.9922, 0.8825], ["O", 0.1586, 0.7755, 0.7431], ["O", 0.631, 0.6813, 0.6821], ["O", 0.4377, 0.5624, 0.4363], ["Ti", 0.2603, 0.3853, 0.3131], ["O", 0.8026, 0.1851, 0.4355], ["O", 0.2872, 0.1234, 0.5846], ["Ti", 0.697, 0.573, 0.4844], ["Sc", 0.4734, 0.3925, 0.3961], ["Sc", 0.1842, 0.1511, 0.6659], ["Sc", 0.1729, 0.4637, 0.5975], ["O", 0.5879, 0.012, 0.6338], ["O", 0.0823, 0.6961, 0.3604], ["Ti", 0.28, 0.1436, 0.7848], ["O", 0.5447, 0.1915, 0.5738], ["O", 0.7168, 0.8535, 0.7873], ["O", 0.0819, 0.8119, 0.5436], ["O", 0.8764, 0.17, 0.3327], ["O", 0.6054, 0.2257, 0.6836], ["O", 0.6915, 0.4863, 0.7547], ["O", 0.256, 0.7817, 0.4483], ["O", 0.5446, 0.1119, 0.4676], ["Sc", 0.0363, 0.807, 0.8022], ["O", 0.2619, 0.4798, 0.8763], ["Ti", 0.755, 0.0352, 0.3761], ["O", 0.792, 0.2734, 0.5322], ["O", 0.1281, 0.5091, 0.4368], ["Ti", 0.2021, 0.6349, 0.3797], ["O", 0.928, 0.4448, 0.7466], ["Ti", 0.7065, 0.1133, 0.692], ["O", 0.6038, 0.033, 0.7589], ["O", 0.0698, 0.9724, 0.3893], ["O", 0.1392, 0.3846, 0.7684], ["Sc", 0.7705, 0.1486, 0.8268], ["O", 0.9211, 0.0583, 0.8297], ["O", 0.7342, 0.7563, 0.4748], ["O", 0.2609, 0.2559, 0.3614], ["O", 0.9481, 0.2782, 0.8785], ["O", 0.581, 0.0356, 0.3631], ["Sc", 0.9299, 0.1664, 0.5011], ["Sc", 0.2432, 0.4369, 0.4768], ["O", 0.4444, 0.5091, 0.3245], ["O", 0.3142, 0.6007, 0.5337], ["O", 0.3231, 0.9755, 0.3785], ["O", 0.787, 0.0209, 0.551], ["Sc", 0.795, 0.8934, 0.6098], ["Sc", 0.7275, 0.3516, 0.6137], ["O", 0.8353, 0.73, 0.6068], ["Ti", 0.4651, 0.095, 0.332], ["O", 0.1214, 0.2999, 0.6627], ["Ti", 0.9418, 0.6428, 0.5786], ["O", 0.6102, 0.4491, 0.6445], ["Ti", 0.7293, 0.3001, 0.4647], ["O", 0.7226, 0.8526, 0.3526], ["O", 0.3226, 0.2857, 0.4658], ["O", 0.2383, 0.017, 0.4746], ["O", 0.2337, 0.9726, 0.8164], ["O", 0.0236, 0.0048, 0.6161], ["O", 0.555, 0.5357, 0.5341], ["O", 0.8868, 0.5474, 0.646], ["O", 0.4576, 0.8824, 0.519], ["O", 0.5644, 0.6965, 0.8795], ["O", 0.2143, 0.3148, 0.2429], ["Sc", 0.4145, 0.0548, 0.6364], ["Ti", 0.5378, 0.327, 0.7238], ["Sc", 0.3022, 0.4643, 0.7144], ["O", 0.7371, 0.3056, 0.839], ["Ti", 0.9993, 0.3473, 0.7114], ["Sc", 0.4226, 0.1922, 0.5085], ["Ti", 0.1162, 0.9939, 0.5539], ["O", 0.2579, 0.2305, 0.8424], ["O", 0.3919, 0.8052, 0.836], ["O", 0.7746, 0.4622, 0.3057], ["Sc", 0.3776, 0.9278, 0.778], ["O", 0.8486, 0.4288, 0.4109], ["Ti", 0.8519, 0.8408, 0.4051], ["O", 0.0514, 0.0688, 0.5024], ["Sc", 0.7572, 0.8664, 0.8688], ["Sc", 0.6267, 0.0582, 0.5497], ["O", 0.5706, 0.8567, 0.4343], ["Ti", 0.4091, 0.6497, 0.8424], ["Sc", 0.5268, 0.723, 0.5056], ["O", 0.2782, 0.8446, 0.6183], ["O", 0.0801, 0.2608, 0.4305], ["O", 0.0792, 0.5839, 0.574], ["O", 0.1668, 0.5433, 0.6793], ["Ti", 0.5518, 0.5766, 0.6133], ["O", 0.4348, 0.6151, 0.769], ["Ti", 0.8226, 0.4627, 0.8002], ["O", 0.8731, 0.0075, 0.4278], ["O", 0.5956, 0.7573, 0.5852], ["O", 0.5891, 0.3598, 0.4662], ["O", 0.3071, 0.067, 0.6989], ["Sc", 0.1031, 0.2692, 0.8357], ["O", 0.4288, 0.0548, 0.2584], ["O", 0.9202, 0.8266, 0.8729], ["O", 0.5351, 0.2777, 0.3474], ["Ti", 0.8765, 0.6116, 0.3699], ["O", 0.475, 0.2073, 0.7829], ["O", 0.6844, 0.5674, 0.4018], ["O", 0.9133, 0.8209, 0.7403], ["Sc", 0.526, 0.6949, 0.3708], ["Ti", 0.1542, 0.1444, 0.4307], ["H", 0.4382, 0.1086, 0.225], ["H", 0.754, 0.5008, 0.2729], ["H", 0.1204, 0.2513, 0.2299], ["H", 0.6804, 0.3842, 0.3207], ["H", 0.2993, 0.4552, 0.9085], ["H", 0.9012, 0.7394, 0.8906], ["H", 0.5643, 0.9337, 0.8798], ["H", 0.9519, 0.362, 0.8926]]}, "structure_after_r2scan": {"lattice_angstrom": [[11.0, 0.0, 0.0], [-5.5, 9.526, 0.0], [0.0, 0.0, 23.703]], "sites_fractional": [["Mo", 0.0741, 0.6761, 0.0627], ["S", 0.7402, 0.3422, 0.9969], ["S", 0.7411, 0.3431, 0.1289], ["Mo", 0.2407, 0.0096, 0.063], ["S", 0.9071, 0.6757, 0.9971], ["S", 0.9075, 0.6756, 0.1288], ["Mo", 0.0729, 0.1753, 0.0626], ["S", 0.7429, 0.8442, 0.9972], ["S", 0.7401, 0.8418, 0.1285], ["Mo", 0.2404, 0.5101, 0.0615], ["S", 0.9053, 0.1744, 0.9974], ["S", 0.9073, 0.1761, 0.1291], ["Mo", 0.4071, 0.8432, 0.0631], ["S", 0.0727, 0.5094, 0.9963], ["S", 0.0749, 0.5095, 0.1282], ["Mo", 0.4078, 0.343, 0.0623], ["S", 0.0743, 0.0092, 0.9968], ["S", 0.0743, 0.0101, 0.129], ["Mo", 0.5741, 0.6756, 0.0621], ["S", 0.2398, 0.341, 0.9964], ["S", 0.2406, 0.3445, 0.1267], ["Mo", 0.7401, 0.0095, 0.0633], ["S", 0.4083, 0.6782, 0.9964], ["S", 0.407, 0.6752, 0.1281], ["Mo", 0.5739, 0.1761, 0.0633], ["S", 0.2408, 0.8433, 0.9968], ["S", 0.2403, 0.8426, 0.1289], ["Mo", 0.7403, 0.5092, 0.0628], ["S", 0.4077, 0.1755, 0.9969], ["S", 0.4071, 0.177, 0.1287], ["Mo", 0.9083, 0.843, 0.0631], ["S", 0.5744, 0.5091, 0.9963], ["S", 0.5734, 0.5094, 0.1285], ["Mo", 0.9072, 0.3425, 0.0628], ["S", 0.5731, 0.01, 0.9977], ["S", 0.5736, 0.0091, 0.1293], ["Sc", 0.9938, 0.3309, 0.386], ["O", 0.7991, 0.9687, 0.6881], ["Ti", 0.2366, 0.7362, 0.6865], ["Sc", 0.5992, 0.8148, 0.7276], ["Sc", 0.8227, 0.6451, 0.6927], ["O", 0.1246, 0.3229, 0.5408], ["O", 0.3955, 0.5036, 0.6343], ["O", 0.9714, 0.7307, 0.4377], ["O", 0.4046, 0.7432, 0.361], ["O", 0.1188, 0.0925, 0.7422], ["O", 0.8978, 0.7394, 0.3353], ["O", 0.8755, 0.2739, 0.6517], ["Ti", 0.4751, 0.9164, 0.4326], ["O", 0.8261, 0.5188, 0.5342], ["O", 0.905, 0.1776, 0.7466], ["O", 0.4011, 0.8354, 0.7258], ["O", 0.9666, 0.6159, 0.8368], ["Ti", 0.1677, 0.8612, 0.4186], ["Ti", 0.9189, 0.9918, 0.7551], ["O", 0.3893, 0.3255, 0.7261], ["O", 0.1776, 0.4581, 0.3341], ["Sc", 0.2684, 0.7459, 0.5393], ["O", 0.7074, 0.0064, 0.8881], ["O", 0.0976, 0.7398, 0.7213], ["O", 0.6535, 0.6821, 0.6859], ["O", 0.462, 0.556, 0.4382], ["Ti", 0.2879, 0.3785, 0.3138], ["O", 0.8263, 0.177, 0.4351], ["O", 0.3081, 0.1199, 0.5823], ["Ti", 0.7149, 0.5629, 0.4879], ["Sc", 0.4965, 0.3864, 0.3984], ["Sc", 0.2064, 0.1556, 0.6622], ["Sc", 0.1982, 0.4657, 0.5997], ["O", 0.6107, 0.0033, 0.637], ["O", 0.1032, 0.6873, 0.361], ["Ti", 0.2984, 0.1386, 0.7806], ["O", 0.5637, 0.1797, 0.5742], ["O", 0.7341, 0.8677, 0.7895], ["O", 0.105, 0.8077, 0.5458], ["O", 0.9045, 0.1634, 0.3331], ["O", 0.63, 0.2224, 0.6835], ["O", 0.7121, 0.481, 0.7555], ["O", 0.2763, 0.7766, 0.4493], ["O", 0.5651, 0.1028, 0.466], ["Sc", 0.054, 0.8015, 0.7982], ["O", 0.2896, 0.4905, 0.8754], ["Ti", 0.78, 0.0287, 0.3758], ["O", 0.8105, 0.2662, 0.5312], ["O", 0.1517, 0.504, 0.4378], ["Ti", 0.2242, 0.6278, 0.3806], ["O", 0.9453, 0.4365, 0.7492], ["Ti", 0.738, 0.1197, 0.6917], ["O", 0.6433, 0.0446, 0.7615], ["O", 0.0928, 0.968, 0.389], ["O", 0.1639, 0.3828, 0.7702], ["Sc", 0.8078, 0.1565, 0.8284], ["O", 0.9524, 0.0687, 0.8308], ["O", 0.7562, 0.7473, 0.475], ["O", 0.2844, 0.2535, 0.364], ["O", 0.9827, 0.2958, 0.8782], ["O", 0.6053, 0.0277, 0.3623], ["Sc", 0.9538, 0.1649, 0.5028], ["Sc", 0.2662, 0.4304, 0.4784], ["O", 0.4707, 0.5033, 0.3261], ["O", 0.3373, 0.5968, 0.5349], ["O", 0.3464, 0.9675, 0.3771], ["O", 0.8092, 0.0169, 0.5515], ["Sc", 0.8203, 0.8938, 0.6118], ["Sc", 0.7472, 0.3481, 0.6132], ["O", 0.8624, 0.7301, 0.6118], ["Ti", 0.4904, 0.0883, 0.3317], ["O", 0.1482, 0.3074, 0.6641], ["Ti", 0.9642, 0.6392, 0.5821], ["O", 0.625, 0.4408, 0.6467], ["Ti", 0.7477, 0.287, 0.4628], ["O", 0.7451, 0.8453, 0.3527], ["O", 0.3456, 0.2794, 0.4672], ["O", 0.2589, 0.0104, 0.474], ["O", 0.2545, 0.9597, 0.806], ["O", 0.0461, 0.0067, 0.615], ["O", 0.5762, 0.5312, 0.5371], ["O", 0.8981, 0.5345, 0.6466], ["O", 0.4788, 0.8758, 0.519], ["O", 0.5947, 0.6999, 0.882], ["O", 0.2502, 0.2918, 0.2456], ["Sc", 0.4395, 0.0503, 0.6386], ["Ti", 0.5595, 0.3249, 0.7231], ["Sc", 0.3306, 0.4721, 0.7185], ["O", 0.7569, 0.3024, 0.8418], ["Ti", 0.0274, 0.3508, 0.7129], ["Sc", 0.4424, 0.1819, 0.5086], ["Ti", 0.1381, 0.989, 0.5535], ["O", 0.2784, 0.2184, 0.8412], ["O", 0.4378, 0.8291, 0.8474], ["O", 0.7937, 0.4578, 0.3049], ["Sc", 0.4426, 0.9684, 0.7915], ["O", 0.8698, 0.4188, 0.41], ["Ti", 0.8746, 0.8341, 0.4061], ["O", 0.0728, 0.0649, 0.5023], ["Sc", 0.7845, 0.8717, 0.8699], ["Sc", 0.6459, 0.0485, 0.5514], ["O", 0.5965, 0.8506, 0.4357], ["Ti", 0.4418, 0.6661, 0.8465], ["Sc", 0.5502, 0.7173, 0.5072], ["O", 0.3063, 0.8413, 0.6197], ["O", 0.1017, 0.2551, 0.4327], ["O", 0.1025, 0.5819, 0.5774], ["O", 0.1978, 0.5521, 0.6833], ["Ti", 0.5761, 0.5769, 0.6181], ["O", 0.4552, 0.6343, 0.7709], ["Ti", 0.8419, 0.4589, 0.8023], ["O", 0.8949, 0.9996, 0.4283], ["O", 0.6221, 0.755, 0.5864], ["O", 0.6119, 0.353, 0.4683], ["O", 0.3322, 0.0849, 0.6944], ["Sc", 0.1383, 0.2788, 0.84], ["O", 0.4578, 0.0603, 0.2565], ["O", 0.9465, 0.8309, 0.8708], ["O", 0.555, 0.2673, 0.3506], ["Ti", 0.8952, 0.6035, 0.3716], ["O", 0.4944, 0.1926, 0.7814], ["O", 0.7078, 0.5598, 0.4033], ["O", 0.9192, 0.8217, 0.7448], ["Sc", 0.5497, 0.6889, 0.3724], ["Ti", 0.1766, 0.1367, 0.4323], ["H", 0.4398, 0.1154, 0.2297], ["H", 0.7708, 0.4995, 0.2738], ["H", 0.1603, 0.2111, 0.2369], ["H", 0.7021, 0.3792, 0.3199], ["H", 0.3153, 0.4725, 0.9123], ["H", 0.9283, 0.7439, 0.8885], ["H", 0.6051, 0.9482, 0.8855], ["H", 0.9877, 0.3813, 0.8908]]}, "definitions": "The barrier for holes is the channel's valence edge less the insulator's, and that for electrons is the insulator's conduction edge less the channel's. By our own rule, the glass's valence edge passes over one filled level for every 20 anions, which in oxides usually puts it 0.2 to 0.7 eV under the highest, and with nitrogen can put it further. Its conduction edge passes over up to as many empty levels that are spread over fewer than ten atoms.", "run_times": ["r²SCAN and HSE06 on the channel in our DFT code, 2 runs (3 to 12 atoms): 8 to 30 s each on 16 vCPUs (AMD EPYC, Intel Xeon).", "melt, quench and vibrations of the glass with PET-MAD, 6 runs (110 atoms): 2,311 to 3,301 s each on 4 vCPUs (AMD EPYC).", "r²SCAN relaxation of the glass in our DFT code, 6 runs (110 atoms): 186 to 826 s each on 16 vCPUs (AMD EPYC, Intel Xeon).", "levels of the glass in our DFT code, once with HSE06 and twice with dielectric-dependent PBE0, 6 runs (110 atoms): 238 to 871 s each on 16 vCPUs (AMD EPYC, Intel Xeon).", "melt and quench of the film with PET-MAD, 16 runs (133 atoms): 945 to 2,440 s each on 4 vCPUs (AMD EPYC, Intel Xeon).", "relaxation of the sheet on the film with PET-MAD and D3, 16 runs (169 atoms): 344 to 1,598 s each on 4 vCPUs (AMD EPYC, Intel Xeon).", "r²SCAN+rVV10 relaxation of the stack in our DFT code, 16 runs (169 atoms): 71 to 302 s each on 16 vCPUs (AMD EPYC, Intel Xeon)."]}